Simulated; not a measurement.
{"formula": "C4H11BBrF4N", "space_group": "P2_1/m", "property": "electric field gradients and quadrupole couplings", "method": {"name": "r²SCAN+rVV10", "program": "dft", "known_error": "In our tests on 74 crystals, 83 quadrupole couplings of various elements lay typically 10% from the measured ones, and within 25% four times in five, though small ones can be far off."}, "notes": ["The gradients are for atoms at rest. Vzz is the tensor's principal value of largest size. A coupling is the size of eQVzz/h, for the isotope's tabulated quadrupole moment Q (Stone, IAEA, INDC(NDS)-0833, 2021). A site's number counts its element's sites in the structure's order.", "Our tests had no ²H, and no ¹⁴N in a molecule. Where water or a CH₃, NH₃ or NH₄ group turns, a measured coupling is an average, and can be far smaller.", "The remaining notes are on the crystal's structure and ground state.", "In a crystal of molecules, the gap in r²SCAN+rVV10 was typically 35 to 45% narrower than by G₀W₀ in our tests."], "caution": "Some of these results are doubtful; see the notes after them.", "structure": {"cell": {"a": 5.802, "b": 7.572, "c": 9.292, "beta": 104.76}, "sites": [["C", "2e", 0.1435, 0.25, 0.3866], ["C", "2e", 0.2171, 0.25, 0.1435], ["C", "4f", 0.1272, 0.5881, 0.8198], ["H", "2e", 0.134, 0.25, 0.0248], ["H", "4f", 0.0127, 0.0273, 0.7945], ["H", "4f", 0.2105, 0.5971, 0.9384], ["H", "4f", 0.2505, 0.1308, 0.4127], ["H", "4f", 0.2604, 0.5837, 0.7564], ["H", "4f", 0.3238, 0.1316, 0.176], ["B", "2e", 0.5525, 0.25, 0.7586], ["N", "2e", 0.0223, 0.25, 0.2234], ["Br", "2e", 0.9193, 0.25, 0.5088], ["F", "2e", 0.4078, 0.25, 0.8578], ["F", "2e", 0.7936, 0.25, 0.8415], ["F", "4f", 0.4883, 0.5986, 0.3311]], "relaxed_in": "r²SCAN+rVV10", "starting_structure": "a measured one from the Crystallography Open Database"}, "values": {"sites": {"C1": {"Vzz_1e21_V_per_m2": -4.42, "asymmetry": 0.8}, "C2": {"Vzz_1e21_V_per_m2": 4.4, "asymmetry": 0.04}, "C3": {"Vzz_1e21_V_per_m2": 4.43, "asymmetry": 0.04}, "H1": {"Vzz_1e21_V_per_m2": 2.71, "asymmetry": 0.07, "isotope": "2H", "quadrupole_coupling_size_MHz": 0.187, "highest_NQR_line_MHz": 0.143}, "H2": {"Vzz_1e21_V_per_m2": 2.68, "asymmetry": 0.09, "isotope": "2H", "quadrupole_coupling_size_MHz": 0.185, "highest_NQR_line_MHz": 0.143}, "H3": {"Vzz_1e21_V_per_m2": 2.73, "asymmetry": 0.08, "isotope": "2H", "quadrupole_coupling_size_MHz": 0.188, "highest_NQR_line_MHz": 0.145}, "H4": {"Vzz_1e21_V_per_m2": 2.62, "asymmetry": 0.06, "isotope": "2H", "quadrupole_coupling_size_MHz": 0.181, "highest_NQR_line_MHz": 0.138}, "H5": {"Vzz_1e21_V_per_m2": 2.73, "asymmetry": 0.08, "isotope": "2H", "quadrupole_coupling_size_MHz": 0.188, "highest_NQR_line_MHz": 0.145}, "H6": {"Vzz_1e21_V_per_m2": 2.69, "asymmetry": 0.09, "isotope": "2H", "quadrupole_coupling_size_MHz": 0.186, "highest_NQR_line_MHz": 0.143}, "B": {"Vzz_1e21_V_per_m2": 0.162, "asymmetry": 0.49, "isotope": "11B", "quadrupole_coupling_size_MHz": 0.159, "highest_NQR_line_MHz": 0.083}, "N": {"Vzz_1e21_V_per_m2": 0.86, "asymmetry": 0.55, "isotope": "14N", "quadrupole_coupling_size_MHz": 0.424, "highest_NQR_line_MHz": 0.377}, "Br": {"Vzz_1e21_V_per_m2": 80.0, "asymmetry": 0.06, "Vzz_axis": "towards a neighbouring C", "isotope": "79Br", "quadrupole_coupling_size_MHz": 597, "highest_NQR_line_MHz": 299}, "F1": {"Vzz_1e21_V_per_m2": 14.3, "asymmetry": 0.02}, "F2": {"Vzz_1e21_V_per_m2": 13.8, "asymmetry": 0.02}, "F3": {"Vzz_1e21_V_per_m2": 14.1, "asymmetry": 0.02}}}, "ground_state": {"method": "r²SCAN+rVV10", "program": "dft", "energy_above_hull_meV_per_atom": 107, "magnetic_order": "none"}, "notes_on_the_results": {"notes": ["By Löwdin's projections, Br's p orbital along the axis of Vzz holds 1.17 electrons, and the two across it 1.95 each on average. These counts move charge from anions to cations, so they compare only between sites with like neighbours, and to about 0.03 electron. In our tests such counts followed large changes of a gradient, but not always those of about 10%.", "Where the asymmetry is near 1, Vzz's sign and axis say little.", "The remaining notes are on the crystal's structure and ground state.", "Its volume ends 6% smaller than in the measured structure from which it began. The calculation leaves out thermal and zero-point expansion."]}, "run_times": {"this_property": ["r²SCAN+rVV10 single point with electric field gradients (44 atoms, 112 k-points): 14 s on 16 vCPUs (AMD EPYC).", "r²SCAN+rVV10 single point (44 atoms, 112 k-points): 18 s on 16 vCPUs (AMD EPYC).", "Together these used 8.5 vCPU-minutes."]}}